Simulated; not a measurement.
{"formula": "KCaPuF6", "space_group": "P-31c", "property": "Bader charges", "method": {"name": "r²SCAN+U (U = 1 eV on Pu), with Bader's analysis of the density", "program": "our DFT code", "known_error": "In our tests on over 100 crystals, our DFT code's and VASP's mean charges of an element differed by 0.01 e in the median, and by about 0.3 e at most, in perchlorates, where our DFT code's match a calculation with all the electrons."}, "notes": ["A Bader charge is not an oxidation state: in a salt it's usually smaller, and in an alloy it also counts how the atoms share the space.", "Our own script averages the atoms' charges, and gives any maximum of the density on a bond between two like atoms of a non-metal or metalloid to those atoms.", "The values leave out spin–orbit coupling.", "The remaining notes are on the crystal's structure and ground state.", "With spin–orbit coupling a gap in r²SCAN+U is usually too narrow, so it needn't be nearer the real one than the gap without.", "r²SCAN+U can choose the wrong magnetic order, or give one to a crystal that really has none."], "caution": "The crystal's structure or ground state is in some doubt; see the notes after the results.", "values": {"mean_charges_e": {"K": 0.91, "Ca": 1.68, "Pu": 2.3, "F": -0.81}, "mean_basin_volumes_Å3": {"K": 20.7, "Ca": 12.1, "Pu": 20.1, "F": 18.9}}, "structure": {"cell": {"a": 6.266, "c": 9.975}, "sites": [["K", "2b", 0, 0, 0], ["Ca", "2c", "1/3", "2/3", 0.25], ["Pu", "2d", "2/3", "1/3", 0.25], ["F", "12i", 0.0046, 0.3674, 0.1394]], "relaxed_in": "r²SCAN+U (U = 1 eV on Pu)", "starting_structure": "a calculated one from the Alexandria database"}, "ground_state": {"method": "r²SCAN+U", "program": "our DFT code", "energy_above_hull_meV_per_atom": 139, "magnetic_order": "ferromagnetic", "kind_of_order_is_decided_in_this_method": false}, "notes_on_the_results": {"notes": ["The remaining notes are on the crystal's structure and ground state.", "The ground state's moments on plutonium are the spins alone, without the orbital moments that spin–orbit coupling brings. The real moments on plutonium, and their order, may be quite different, or they may vanish.", "The magnetic order is undecided, since the lowest states are too close to rank with confidence.", "An order of the f orbitals strains the crystal by up to 0.4% and shifts atoms by up to 0.02 Å, which is averaged out in the structure that is given."]}, "run_times": {"this_property": ["Our DFT code, r²SCAN+U single point with Bader charges (18 atoms, 120 k-points, spin-polarised): 50 s on 16 vCPUs (Intel Xeon)."]}}